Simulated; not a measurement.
{"formula": "RaTe2", "space_group": "I4/mcm", "property": "refractive index and optical absorption", "method": {"name": "r²SCAN+rVV10 by independent particles, moved to HSE06's gap, without excitons, local fields, phonons or spin–orbit coupling", "program": "dft", "known_error": "In our tests on 54 crystals with direct gaps over 1.2 eV, it missed the refractive index measured below the gap by 3% on average, while Abbe numbers were about a quarter too high, and absorption near the edge was often only half the measured."}, "notes": ["Local fields, which are strong in a molecule or a molecular ion, would lower the index most along its bonds, and can halve the birefringence. If p, d or f levels of Te form a band edge, spin–orbit coupling mixes them, which can brighten a weak or forbidden transition, though not one that parity forbids, and can shrink the spread between polarisations.", "The onsets share the error of HSE06's gap. In our tests on 150 semiconductors to which it gave 1 to 4 eV, HSE06 missed the measured gap by 0.3 eV on average, and was up to about 1 eV too narrow in ionic ones.", "Coordinates of k are in the reciprocal axes of the conventional cell.", "The remaining notes are on the crystal's structure and ground state.", "Nearly all the compounds of Ra from which the hull is built are copies of like elements' compounds, so a missing competing phase is likelier than usual.", "Without spin–orbit coupling, a narrow gap in r²SCAN+rVV10 of a compound of Sb, Te, Hg or Tl can be too wide as well as too narrow."], "caution": "Some of these results are doubtful; see the notes after them.", "values": {"refractive_index_at_long_wavelengths": 2.64, "electronic_permittivity": 6.94, "refractive_index_at_589_nm": 3.1, "refractive_index_at_589_nm_by_polarisation": {"across c": 3.33, "along c": 2.59}, "birefringence_at_long_wavelengths": 0.465, "birefringence_at_589_nm": 0.738, "abbe_number": null, "onset_of_direct_absorption_at_1_per_μm_eV": 1.98, "onset_above_band_gap_eV": 0.74, "onset_of_direct_absorption_at_10_per_μm_eV": 2.37, "direct_absorption_at_589_nm_per_μm": 1.6, "efficiency_of_an_ideal_solar_cell_0.5_μm_thick_by_direct_absorption_percent": 12.5}, "structure": {"cell": {"a": 7.326, "c": 9.236}, "sites": [["Ra", "4a", 0, 0, 0.25], ["Te", "8h", 0.1346, 0.6346, 0]], "relaxed_in": "r²SCAN+rVV10", "starting_structure": "a guess, made by putting other elements into another crystal's structure, with its cell estimated from like compounds, by learned potentials and a fit to DFT's volumes"}, "ground_state": {"method": "r²SCAN+rVV10", "program": "dft", "energy_above_hull_meV_per_atom": 9, "magnetic_order": "none"}, "notes_on_the_results": {"notes": ["Every transition is moved up by 0.44 eV, which makes the least direct gap 1.91 eV, as in HSE06. The band gap in HSE06 is 1.24 eV, and without phonons nothing is absorbed between the two.", "The transition across r²SCAN+rVV10's least direct gap, at a point near k = (0.24, 0.24, 0), is weak: its Kane energy 2|p|²/m is 0.30 eV, as a mean over polarisations (0.45 across c and 0.00 along c). The first transition at that point whose mean Kane energy is 1 eV or more lies 1.25 eV higher.", "Some polarisation reaches 1 per μm at 1.95 eV, and at 2.21 eV all of them do, a spread of 0.27 eV. By axis, it is first reached at 1.95 eV across c and 2.21 eV along c.", "Up to 9 eV, the mean ε₂, smoothed by 0.1 eV, has peaks of 4.0 at 2.6 eV, 13 at 3.6 eV and 9.4 at 6.3 eV.", "Light of 589 nm lies above the direct gap, so the index there is the real part of a complex one, which we haven't tested and which can change fast with the wavelength. The mean index rises by 0.2407 from 656 to 486 nm, for an Abbe number of 8.7, which doesn't count, since the crystal absorbs at or near those wavelengths.", "Sunlight (AM1.5G) offers 37.9 mA/cm² above the band gap of 1.24 eV, of which a film 500 nm thick on a mirror, with no reflection at its front, absorbs 14.7 by direct transitions. With only the radiative loss of a perfect absorber with that gap, a film's efficiency would be 12.5%. With so indirect a gap a real film also absorbs with a phonon's help, as silicon does, and could be far more efficient.", "Spin–orbit coupling, which is left out, narrows the least direct gap by 0.13 eV, and may move the onsets by as much."]}, "run_times": {"this_property": ["HSE06 single point with band energies (6 atoms, 75 k-points, bands at 5 k-points): 38 s on 16 vCPUs (Intel Xeon).", "r²SCAN+rVV10 single point with independent-particle optics, 2 runs (6 atoms, 5×5×5 k-mesh): 31 s (1 k-point for the optics, 22 empty bands) and 2.5 min (52 empty bands, k·p interpolation between the k-points) on 4 vCPUs (Intel Xeon).", "Together these used 22 vCPU-minutes."]}}